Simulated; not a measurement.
{"formula": "C11H11NO5", "space_group": "P-1", "property": "refractive index and optical absorption", "method": {"name": "r²SCAN+rVV10 by independent particles, moved to HSE06's gap, without excitons, local fields, phonons or spin–orbit coupling", "program": "dft", "known_error": "In our tests on three crystals of molecules or rare-gas atoms the refractive index was 6 to 9% too high, partly because their relaxed cells are denser than the measured ones."}, "notes": ["Local fields, which are strong in a molecule or a molecular ion, would lower the index most along its bonds, and can halve the birefringence, though they hardly changed a carbonate's.", "The onsets rest on HSE06's gap, which is too narrow in such crystals, and leave out excitons, which lower a real edge and so take back much of that error, or reverse it. In our two tests, that gap lay 0.3 and 0.4 eV above the measured edge of absorption.", "Coordinates of k are in the reciprocal axes of the conventional cell.", "The remaining notes are on the crystal's structure and ground state.", "In a crystal of molecules, the gap in r²SCAN+rVV10 was typically 35 to 45% narrower than by G₀W₀ in our tests."], "values": {"refractive_index_at_long_wavelengths": 1.77, "electronic_permittivity": 3.14, "refractive_index_at_589_nm": 1.83, "refractive_index_at_589_nm_by_polarisation": {"at 26° from a": 1.63, "at 53° from c": 1.83, "at 34° from b": 2.01}, "birefringence_at_long_wavelengths": 0.311, "birefringence_at_589_nm": 0.376, "abbe_number": 17, "onset_of_direct_absorption_at_1_per_μm_eV": 3.83, "onset_above_band_gap_eV": 0.06, "onset_of_direct_absorption_at_10_per_μm_eV": 3.83, "direct_absorption_at_589_nm_per_μm": 0, "efficiency_of_an_ideal_solar_cell_0.5_μm_thick_by_direct_absorption_percent": 0.2}, "structure": {"cell": {"a": 6.53, "b": 8.538, "c": 9.82, "alpha": 97.98, "beta": 96.06, "gamma": 111.16}, "sites": [["C", "2i", 0.0442, 0.3573, 0.0601], ["C", "2i", 0.0917, 0.955, 0.2396], ["C", "2i", 0.1077, 0.0403, 0.7996], ["C", "2i", 0.1301, 0.9007, 0.8664], ["C", "2i", 0.2142, 0.3743, 0.482], ["C", "2i", 0.2315, 0.2556, 0.5606], ["C", "2i", 0.275, 0.5428, 0.5496], ["C", "2i", 0.3083, 0.3039, 0.7044], ["C", "2i", 0.3316, 0.1726, 0.7857], ["C", "2i", 0.3508, 0.594, 0.6922], ["C", "2i", 0.3661, 0.4735, 0.7694], ["H", "2i", 0.0519, 0.5847, 0.8821], ["H", "2i", 0.0374, 0.6908, 0.0484], ["H", "2i", 0.1116, 0.8545, 0.2893], ["H", "2i", 0.1596, 0.3392, 0.3702], ["H", "2i", 0.2135, 0.4483, 0.068], ["H", "2i", 0.1891, 0.1241, 0.5095], ["H", "2i", 0.2416, 0.0532, 0.222], ["H", "2i", 0.396, 0.7258, 0.7416], ["H", "2i", 0.4192, 0.1037, 0.7282], ["H", "2i", 0.426, 0.5128, 0.8805], ["H", "2i", 0.4885, 0.8219, 0.0397], ["O", "2i", 0.0628, 0.2185, 0.1219], ["O", "2i", 0.199, 0.6244, 0.3421], ["O", "2i", 0.3107, 0.8951, 0.9053], ["O", "2i", 0.324, 0.8199, 0.5295], ["O", "2i", 0.4597, 0.2574, 0.9195], ["N", "2i", 0.2652, 0.671, 0.4685]], "relaxed_in": "r²SCAN+rVV10", "starting_structure": "a measured one from the Crystallography Open Database"}, "ground_state": {"method": "r²SCAN+rVV10", "program": "dft", "energy_above_hull_meV_per_atom": 356, "magnetic_order": "none"}, "notes_on_the_results": {"notes": ["Every transition is moved up by 0.93 eV, which makes the least direct gap 3.83 eV, as in HSE06. The band gap in HSE06 is 3.77 eV, and without phonons nothing is absorbed between the two.", "The transition across r²SCAN+rVV10's least direct gap, at a point near k = (0.39, −0.63, 0.39), is weak: its Kane energy 2|p|²/m is 0.45 eV, as a mean over polarisations. The first transition at that point whose mean Kane energy is 1 eV or more lies 1.72 eV higher. But absorption is strong just above that gap, so the transition across the least direct gap doesn't describe the edge.", "Some polarisation reaches 1 per μm at 3.83 eV, and at 4.33 eV all of them do, a spread of 0.50 eV. The first polarisation lies at 37° from c and the last at 18° from a, 83° apart.", "Up to 11 eV, the mean ε₂, smoothed by 0.1 eV, has peaks of 2.2 at 4.0 eV, 3.8 at 5.6 eV, 3.3 at 6.4 eV and 0.95 at 8.2 eV.", "The remaining notes are on the crystal's structure and ground state.", "Its volume ends 10% smaller and its cell's c ends 6% shorter than in the measured structure from which it began. The calculation leaves out thermal and zero-point expansion."]}, "run_times": {"this_property": ["HSE06 single point with band energies (56 atoms, 24 k-points, bands at 6 k-points): 25 s on 32 vCPUs (AMD EPYC).", "r²SCAN+rVV10 single point with independent-particle optics (56 atoms, 40 k-points, 217 bands, k·p interpolation between the k-points): 56 s on 16 vCPUs (AMD EPYC).", "r²SCAN+rVV10 single point with independent-particle optics (56 atoms, 40 k-points, 1 k-point for the optics, 76 empty bands): 27 s on 16 vCPUs (AMD EPYC).", "Together these used 35 vCPU-minutes."]}}